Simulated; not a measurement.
{"property": "XPS core-level shifts at a defect", "host": "α-Al₂O₃", "formula": "Al2O3", "space_group": "R-3c", "defect": "Ge on a site of Al next to Si on a site of Al", "symbol": "Ge_Al–Si_Al(0)", "charge": 0, "series": ["Core-level shifts of Ge in α-Al₂O₃", "Core-level shifts of Si in α-Al₂O₃", "Core-level shifts of the host's atoms around a guest on a site of Al next to Si on a site of Al in α-Al₂O₃"], "method": "Every value is calculated by DFT, and not measured, in the plane-wave PAW program VASP 6.6.1. The cell has 190 sites, on a lattice from r²SCAN in our DFT code, with one mean-value k-point, a cutoff of 410 eV, a finer grid for the density than usual and the PAW files Al_GW, Ge_d_GW, O and Si_GW. The start is the lowest state of this charge in an earlier search of many sites, shapes and spins, in r²SCAN and HSE06. Its relaxation is in the meta-GGA r²SCAN, as a closed shell. That state's bonds, charges and core levels are used to choose at most three atoms, within 5.5 Å of the defect. On that structure, r²SCAN, the screened hybrid HSE06 and the GGA PBEsol give each one's binding energy as the difference of two total energies (ΔSCF), without and with a whole core hole. Its electron leaves the cell, the valence electrons relax, and the atoms and the other core electrons are held. The hole has no spin, and there is no spin–orbit coupling. Such an energy holds a constant of the PAW file, so only its shift is given, from a reference in the same supercell. Our own code aligns each cell with the perfect one by its far atoms' core levels, and takes out the potential of a charged defect's images, as Kumagai and Oba's point charges (Phys. Rev. B 89, 195205) in the crystal's calculated static permittivity. Bader charges are from critic2, with the smooth valence density summed in the whole density's basins, so they can differ from all-electron ones. The warm-ups start from neutral atoms' density, which in a charged cell draws a harmless warning from VASP's mixer (BRMIX).", "definitions": "A positive shift is to a higher binding energy. It's that between two peaks of one sample, with one Fermi level, in the limit of few defects. A defect that moves the Fermi level also moves all the peaks together, which isn't counted. A charged defect's own potential is counted, with no screening by free carriers or by a nearby defect of the other sign. The initial-state part is from the Kohn–Sham core level in the ground state, and the screening part is the rest, which is negative where the electrons screen the hole better than at the reference. The final state is the one that an SCF with a closed shell reached, and there are no satellites, widths or intensities. Few atoms lie beside a dilute defect, so a shift doesn't show that its peak could be seen. A small v is a vacancy.", "lab_check": "This method missed its lab check, whose mark was a mean miss of 25%. On 36 shifts of a host's atom with one or two known bonds changed, r²SCAN's mean miss was 0.63 eV, or 56% of the measured shifts' mean size (59% in HSE06 and 52% in PBEsol). Of the 34 that were measured at 0.3 eV or more, it gave 33 the right sign and 1 almost no shift, but it gave the smaller shift of Si–H in silicon the wrong sign. All are lines of O, C, Si, Ge or As, so no metal's line was checked, and none was measured at a lone defect in a bulk crystal. They are of the same bond at a surface, at an interface or in a film, where its strain, screening and charge differ. Our shift was too large in 13 of the 14 where our defect was charged (mostly O–H), and too small in 15 of the 22 where it was neutral. On 6 shifts between two forms of a guest, mostly in heavily doped or implanted samples, r²SCAN's mean miss was 2.55 eV (89%), with every sign right. Most of that miss is from two shifts in SiO₂ between forms of opposite charge, which it made about 2.5 times too large.", "known_error": "In our tests in r²SCAN, a cell about twice as large moved 35 shifts at 16 charged defects by a mean 0.02 eV (1.5% of their mean size) and at most 0.08, and 12 shifts at 6 neutral ones by a mean 0.04 eV (6%) and at most 0.15, at a deep defect in silicon. A cutoff of 600 eV with harder PAW files for the light elements moved 20 shifts by a mean 0.01 eV (0.7%). Like atoms' core levels in the perfect cells differ by up to 0.04 eV, and mostly by under 0.01, so a shift of under 0.1 eV means little. Searching 61 defects again, with three times the random moves, found a lower state at 7 of their 183 stable charges (4%).", "notes": ["In our tests on a few gas molecules, the frozen core of this PAW file for Si made Si 2p shifts about 10% larger than all-electron ΔSCF's in PySCF with bonds to F or Cl, and about 20% with bonds to O."], "lines": [{"line": "Ge 2p", "atom": "Ge1", "which": "the defect's own Ge", "neighbours_in_r²SCAN": "6 O at 2.04 to 2.37 Å", "Bader_charge_in_r²SCAN_e": 1.37, "against": "the line of Ge_Al(+1) in the same crystal", "shift_eV": {"r²SCAN": -2.49, "HSE06": -2.41, "PBEsol": -2.33}, "agreement_between_methods": "The three methods agree on the sign. They span 0.16 eV, or 7% of their mean size.", "parts_in_r²SCAN_eV": {"initial_state": -2.39, "screening": -0.1}, "alignment_and_images_included_in_r²SCAN_eV": -0.32, "reference_sites_in_r²SCAN": [{"neighbours": "6 O at 1.85 to 1.96 Å", "Bader_charge_e": 2.52}]}, {"line": "Si 2p", "atom": "Si2", "which": "the defect's own Si", "neighbours_in_r²SCAN": "6 O at 1.82 Å", "Bader_charge_in_r²SCAN_e": 3.23, "against": "the line of Si_Al(+1) in the same crystal", "shift_eV": {"r²SCAN": -0.64, "HSE06": -0.63, "PBEsol": -0.61}, "agreement_between_methods": "The three methods agree on the sign. They span 0.03 eV, or 5% of their mean size.", "parts_in_r²SCAN_eV": {"initial_state": -0.58, "screening": -0.06}, "alignment_and_images_included_in_r²SCAN_eV": -0.34, "reference_sites_in_r²SCAN": [{"neighbours": "6 O at 1.76 to 1.87 Å", "Bader_charge_e": 3.23}]}, {"line": "O 1s", "atom": "O7", "which": "the O whose bonds the defect changes most, or one of several such, which is on or near a site of its own, 1.8 Å from the nearest part of the defect", "neighbours_in_r²SCAN": "1 Si at 1.82 Å, 2 Al at 1.84 to 1.89 Å and 1 Ge at 2.37 Å", "Bader_charge_in_r²SCAN_e": -1.63, "against": "the line of O in the perfect crystal", "shift_eV": {"r²SCAN": -0.23, "HSE06": -0.21, "PBEsol": -0.21}, "agreement_between_methods": "The three methods agree on the sign. They span 0.02 eV, or 9% of their mean size.", "parts_in_r²SCAN_eV": {"initial_state": 0.12, "screening": -0.35}, "alignment_and_images_included_in_r²SCAN_eV": 0.01, "reference_sites_in_r²SCAN": [{"neighbours": "4 Al at 1.86 to 1.97 Å", "Bader_charge_e": -1.68}]}], "structure_in_r²SCAN": {"shape": "One Ge lies 0.38 Å from a 6-fold site of Al, with 6 O at 2.04 to 2.37 Å. One Si lies on a 6-fold site of Al, with 6 O at 1.82 Å. Those two atoms are 2.92 Å apart.", "largest_force_eV_per_Å": 0.02, "triplet_above_the_closed_shell_at_this_structure_and_k_point_eV": 2.91, "nearest_and_most_shifted_atoms": {"columns": "atom, x, y and z (Å from the defect's middle), Bader charge (e), and initial-state shift (eV; Al 2p, Ge 2p, O 1s and Si 2p) from its own site in the perfect crystal, or for one of the defect's own atoms from its reference", "rows": ["Ge1 0.000 -0.001 1.459 +1.37 -2.39", "Si2 0.001 0.001 -1.459 +3.23 -0.58", "O3 -0.864 1.302 -2.390 -1.67 +0.40", "O4 1.560 0.097 -2.391 -1.67 +0.39", "O5 -0.695 -1.399 -2.390 -1.67 +0.39", "O6 0.705 1.301 -0.396 -1.63 +0.12", "O7 -1.478 -0.039 -0.395 -1.63 +0.12", "O8 0.774 -1.260 -0.395 -1.63 +0.12", "O9 -1.091 -1.654 1.949 -1.60 -0.49", "O10 1.978 -0.119 1.949 -1.60 -0.49", "O11 -0.887 1.773 1.949 -1.60 -0.49", "Al12 2.395 1.384 -1.111 +2.52 -0.02", "Al13 -2.395 1.382 -1.111 +2.52 -0.02", "Al14 0.001 -2.765 -1.111 +2.52 -0.02", "Al15 -2.376 -1.394 0.574 +2.52 +0.05", "Al16 -0.019 2.755 0.574 +2.53 +0.04", "O17 3.924 -1.435 1.902 -1.67 -0.34", "O18 -0.719 4.116 1.902 -1.67 -0.34"]}, "references": {"Ge_Al(+1)": "One Ge lies on a 6-fold site of Al, with 6 O at 1.85 to 1.96 Å.", "Si_Al(+1)": "One Si lies on a 6-fold site of Al, with 6 O at 1.76 to 1.87 Å."}, "primitive_cell_Å": ["-4.7596 0.0000 0.0000", "2.3798 -4.1219 0.0000", "-2.3798 1.3740 4.3321"], "supercell_matrix": [[-2, -3, -1], [0, 2, -1], [3, 0, -1]], "nearest_image_Å": 12.7}, "run_times": ["r²SCAN relaxation in VASP, with core levels and a triplet's single point, 3 runs (190 atoms): 392 to 1,007 s each on 16 vCPUs (AMD EPYC).", "r²SCAN relaxation of the perfect cell in VASP, with core levels (190 atoms): 185 s on 16 vCPUs (Intel Xeon).", "r²SCAN single point in VASP, and its Bader charges in critic2, 4 runs (190 atoms): 302 to 443 s each on 16 vCPUs (AMD EPYC, Intel Xeon).", "r²SCAN single points without a core hole and with each, in VASP, from a semilocal warm-up, 4 runs (190 atoms): 386 to 1,225 s each on 16 vCPUs (AMD EPYC).", "HSE06 single point without a core hole, in VASP, from a semilocal warm-up, 4 runs (190 atoms): 898 to 1,335 s each on 16 vCPUs (AMD EPYC).", "HSE06 single point with a core hole, in VASP, from a semilocal warm-up, 6 runs (190 atoms): 1,065 to 1,417 s each on 16 vCPUs (AMD EPYC, Intel Xeon).", "PBEsol single points without a core hole and with each, in VASP, from a semilocal warm-up, 4 runs (190 atoms): 163 to 537 s each on 16 vCPUs (AMD EPYC).", "PBEsol single point without a core hole, in VASP, from a semilocal warm-up (190 atoms): 137 s on 16 vCPUs (AMD EPYC)."]}